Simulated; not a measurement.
{"material": "amorphous Si₅₇B₂₅P₁₈ oxide", "nominal_atomic_percent": {"B": 8.43, "O": 66.27, "P": 6.07, "Si": 19.22}, "how_its_cells_were_made": "The learned potential PET-MAD-S 1.6 cooled 6 melts of about 99 atoms (starting temperature 4400 to 4500 K) at 120 K/ps, with its pressure corrected to DFT's, to 45% of their starting temperature, and then to 300 K in a few ps. VASP, in r²SCAN+rVV10 without spin, then relaxed each glass's atoms and volume at 0 K. Springs kept the hot anions from pairing. So fast a quench leaves more disorder than a real glass has, and the composition may really crystallise or unmix.", "caution": "Some of these results are doubtful; see the notes after them.", "cells": 6, "density": {"method": "The volume that VASP's r²SCAN+rVV10 gave after the learned potential's quench.", "known_error": "It was 4% from the measured density (root mean square) in 45 oxide glasses and dense films.", "g_per_cm3": 2.19}, "thermal_conductivity": {"method": "Calculated by the harmonic theory of Allen and Feldman, in r²SCAN+rVV10 without spin, by our plane-wave PAW DFT code. That relaxed each cell's atoms again at its volume, to 0.003 eV/Å, and found its force constants by perturbation theory, at 500 eV and Γ. They were interpolated to 4×4×4 wavevectors, with the long-ranged forces of the Born charges. A mode's diffusivity sums its couplings to the others by the heat flux, and we gave that sum's delta function a Gaussian's standard deviation of 1.6 to 1.7 meV, which is four spacings of the lower half of the modes. The modes have Bose–Einstein statistics, and the structure is frozen at every temperature. Anharmonicity, the long free paths of sound waves, any electrons' heat and a film's interfaces are left out.", "known_error": "It usually reads low, and it failed its check on films. For about 55 bulk oxide glasses at room temperature, it gave a median 0.8 of the measured value, and 0.65 to 1.1 for eight in ten. About a quarter of those were measured as diffusivities, which we multiplied by our own heat capacities. For 19 oxide and nitride films the median was 0.8 too, but that range was 0.5 to 1.6, and it predicted the changes between one laboratory's films no better than assuming none. In–Zn and In–Ga–Zn oxides read 0.45 to 0.75, and no oxide of Hf or Zr could be checked. Other temperatures are nearly unchecked, and the cold values can be much lower still, as Si₃N₄'s was at 100 K.", "numerical_tests": "In tests on three to fourteen oxide cells each, other k-points, a higher cutoff or HSE06 moved the value at 300 K by under 2%. Twice the atoms moved Al₂O₃'s by 2%, and SiO₂'s by −1 ± 8%. VASP's force constants, with our own sum, agreed within 3% in two cells.", "at_300_k_w_per_m_k": 0.775, "its_standard_error_over_the_cells": 0.03, "by_cell_at_300_k_w_per_m_k": {"1": 0.759, "2": 0.88, "3": 0.804, "4": 0.661, "5": 0.746, "6": 0.8}, "thermal_diffusivity_at_300_k_mm2_per_s": 0.467, "by_temperature_w_per_m_k": {"100 K": 0.395, "150 K": 0.539, "200 K": 0.642, "250 K": 0.717, "300 K": 0.775, "400 K": 0.857, "500 K": 0.91, "600 K": 0.946}}, "minimum_thermal_conductivity": {"method": "Cahill and Pohl's formula, for comparison, with the speeds of sound from Voigt's averages of VASP's r²SCAN+rVV10 elastic constants. For those a learned potential proposed how the ions follow a strain.", "known_error": "For about 75 oxides and nitrides, the value at 300 K was a median 1.0 times the measured one, and 0.7 to 1.6 for eight in ten. Such cells' Young's moduli average about a fifth under the measured ones, so the speeds are probably a tenth low.", "longitudinal_and_transverse_speeds_km_per_s": [5.03, 3.06], "at_300_k_w_per_m_k": 0.94, "at_high_temperature_w_per_m_k": 1.1}, "thermodynamics": {"method": "Our harmonic sums over the same r²SCAN+rVV10 modes of our DFT code, at constant volume.", "known_error": "They weren't checked against measurements. They leave out anharmonicity, expansion, the glass transition and the configurational entropy.", "heat_capacity_j_per_g_k": {"100 K": 0.281, "150 K": 0.429, "200 K": 0.557, "250 K": 0.665, "300 K": 0.758, "400 K": 0.905, "500 K": 1.01, "600 K": 1.08}, "vibrational_entropy_at_300_k_j_per_k_and_mole_of_atoms": 14.2, "zero_point_energy_mev_per_atom": 111.0}, "vibrations": {"method": "Our sums over the same harmonic r²SCAN+rVV10 modes and Allen–Feldman diffusivities of our DFT code, with the cells pooled. A participation ratio is 1 where all atoms share a mode's energy equally.", "known_error": "They weren't checked against measurements. In four cells of various glasses, VASP's wavenumbers agreed within about 5 cm⁻¹ (root mean square). So small a cell describes the lowest band poorly, and overstates a localised mode's participation ratio.", "columns": ["per cent of the modes", "their mean diffusivity in mm²/s", "per cent of the conductivity at 300 K", "their mean participation ratio at Γ", "per cent of the infrared intensity at Γ, by the Born charges of every cell"], "by_wavenumber_per_cm": {"0 to 100": [7.3, 0.798, 21.5, 0.47, 0.1], "100 to 200": [11.2, 0.636, 25.6, 0.46, 0.2], "200 to 300": [10.0, 0.548, 18.4, 0.45, 0.6], "300 to 400": [11.3, 0.438, 14.7, 0.46, 2.8], "400 to 500": [11.0, 0.298, 8.5, 0.44, 7.6], "500 to 600": [6.6, 0.233, 3.3, 0.36, 4.3], "600 to 700": [6.3, 0.271, 3.0, 0.28, 3.3], "700 to 800": [5.6, 0.276, 2.2, 0.28, 3.3], "800 to 900": [4.8, 0.113, 0.6, 0.17, 4.7], "900 to 1000": [4.4, 0.102, 0.4, 0.15, 9.5], "1000 to 1100": [5.8, 0.163, 0.6, 0.15, 22.3], "1100 to 1200": [6.3, 0.224, 0.6, 0.19, 16.6], "1200 to 1300": [3.5, 0.186, 0.2, 0.14, 7.8], "1300 to 1400": [3.7, 0.192, 0.2, 0.1, 10.9], "1400 to 1500": [1.8, 0.195, 0.1, 0.07, 5.0], "1500 to 1600": [0.3, 0.065, 0.0, 0.03, 0.8], "2000 to 2100": [0.1, 0.007, 0.0, 0.02, 0.2]}}, "dielectric_response": {"method": "Perturbation theory in r²SCAN+rVV10 by our DFT code, on a shifted 2×2×2 mesh, with the ions' part from the harmonic modes at Γ. One soft mode can dominate that part in a cell, so these are medians over every cell.", "known_error": "These weren't themselves checked against measurements. In 356 oxide cells both constants were a median 2% above those of a method in VASP, whose static constant erred by about 25% against measured oxides. That one was 1.6 to 1.8 times too high for five of nine films with much La or Zr, and only 0.4 to 0.6 of the four highest measured constants, those of Nb₂O₅, SrTa₂O₆, LaLuO₃ and a bismuth borate.", "electronic_dielectric_constant": 2.17, "static_dielectric_constant": 3.95, "mean_born_charges_e": {"B": 2.35, "O": -1.56, "P": 3.43, "Si": 3.3}}, "notes_on_the_results": {"caution": ["In these cells, as last relaxed in r²SCAN+rVV10 by our DFT code, boron has only two neighbours within 2 Å at 1 of 50 sites. The learned potential's fast quench often leaves such atoms, which a real glass needn't have. In r²SCAN+rVV10, cells with them typically have a harmonic mode at 1,800 to 2,100 cm⁻¹, which cells without them lack."]}, "run_times": ["r²SCAN+rVV10 relaxation, perturbation theory with a field and Allen–Feldman sums in our DFT code, 6 runs (98 to 103 atoms): 369 to 446 s each on 16 vCPUs (AMD EPYC)."]}